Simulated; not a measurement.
{"formula": "K2PaUS6", "space_group": "P4/mmm", "property": "effective masses", "method": {"name": "r²SCAN+rVV10 without spin–orbit coupling or phonons, as the bare bands' conductivity masses, averaged over each edge's carriers at 300 K", "program": "The DFT code and BoltzTraP2 26.3.1"}, "notes": ["A carrier's mass is the harmonic mean over directions.", "The distance to the next band is the least at one k-point, among the states within 0.1 eV of the edge.", "The moments are held in their order, which a real crystal may have lost at 300 K. Another order, even of nearly the same energy, can halve or double a heavy mass.", "In reality an actinide's 5f bands are much changed by spin–orbit coupling and by correlation, which are left out, so the figures for any edge that is made of them are only a rough guide.", "The remaining notes are on the crystal's structure and ground state.", "Few compounds of Pa have been made, so a missing competing phase is likelier than usual.", "A partly filled 5f shell has several states in r²SCAN, and a calculation can end in one that is up to 0.1 eV per atom above the lowest, with another gap and another ranking of the magnetic orders.", "The ground state's moments on uranium are the spins alone, without the orbital moments that spin–orbit coupling brings. The real moments on uranium, and their order, may be quite different, or they may vanish.", "r²SCAN puts the filled 5f levels of uranium too high and the empty ones too low, so the real gap may be much wider than r²SCAN's.", "With spin–orbit coupling a gap in r²SCAN+rVV10 is usually too narrow, so it needn't be nearer the real one than the gap without.", "r²SCAN+rVV10 can choose the wrong magnetic order, or give one to a crystal that really has none."], "caution": "Some of these results are doubtful; see the notes after them.", "structure": {"cell": {"a": 7.35, "c": 5.196}, "sites": [["K", "2e", 0, 0.5, 0.5], ["Pa", "1a", 0, 0, 0], ["U", "1c", 0.5, 0.5, 0], ["S", "1b", 0, 0, 0.5], ["S", "1d", 0.5, 0.5, 0.5], ["S", "4j", 0.251, 0.251, 0]], "relaxed_in": "r²SCAN+rVV10", "starting_structure": "a calculated one from the Alexandria database"}, "values": {"electron_mass_mₑ": 4.4, "electron_masses_by_direction_mₑ": {"in the ab plane": 4.0, "along c": 5.3}, "electron_density_of_states_mass_mₑ": 6.3, "effective_density_of_conduction_states_at_300_K_per_cm3": 3.9e+20, "distance_to_the_next_conduction_band_of_its_spin_eV": 0.0, "hole_mass_mₑ": 0.62, "hole_masses_by_direction_mₑ": {"in the ab plane": 0.57, "along c": 0.74}, "hole_density_of_states_mass_mₑ": 2.4, "effective_density_of_valence_states_at_300_K_per_cm3": 9.5e+19, "distance_to_the_next_valence_band_of_its_spin_eV": 0.0}, "ground_state": {"method": "r²SCAN+rVV10", "program": "dft", "energy_above_hull_meV_per_atom": 22, "magnetic_order": "antiferromagnetic", "kind_of_order_is_decided_in_this_method": false}, "notes_on_the_results": {"notes": ["Two bands of one spin meet at the conduction bottom, to within 5 meV.", "The magnetic cell is twice as large as the crystal's primitive cell. That folds the bands, so the next band can be the same one, brought from another wavevector.", "The remaining notes are on the crystal's structure and ground state.", "The magnetic order is undecided, since the states that were compared may fill their orbitals differently.", "An earlier run with moments ended about 30 meV per atom below the ground state that is given, in a state of the electrons that the final runs didn't find again. So the crystal's energy is probably too high by about that, and the differences between its magnetic orders are in doubt."], "on_the_method": {"known_error": "We have no test on magnets or on bands as narrow as its electrons', whose masses depend strongly on the functional, and whose real carriers often hop as small polarons."}}, "run_times": {"this_property": ["r²SCAN+rVV10 single point with band energies, 7 runs (20 atoms, 64 k-points, spin-polarised): from 21 s (bands at 18 k-points) to 2.9 min (bands at 320 k-points) on 16 vCPUs, summing to 8.3 min.", "BoltzTraP2, band interpolation and Boltzmann transport (20 atoms, 28 bands, 592 irreducible k-points): 14 s on 4 vCPUs (AMD EPYC).", "Together these used 2.2 vCPU-hours."]}}